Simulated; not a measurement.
{"formula": "Ag3SbSe4", "space_group": "Pmn2_1", "property": "point defect", "of": {"defect": "Cr on Sb's site"}, "method": {"name": "HSE06 supercell at one k-point, with the atoms held where r²SCAN+rVV10 left them after a search in PBEsol, and corrected for its size", "program": "VASP 6.6.1, with our DFT code for the band gap and the permittivities, and pydefect 0.10.1 for the correction", "known_error": "Twelve levels of V to Ni in five semiconductors, none an oxide or halide, lay 0.2 eV too near the valence band on average and up to 0.75."}, "notes": ["Where Cr has a partly filled d or f shell, its levels are less sure, since its structures and spins come from semilocal functionals, and a hybrid too can misplace such a shell.", "Only the nearest neighbours are listed, so longer bonds may be left out.", "The remaining notes are on the crystal's structure and ground state.", "r²SCAN+rVV10 puts Cu's and Ag's filled d levels too high, so such a compound's gap is typically 0.6 to 1.1 eV too narrow, and can close."], "caution": "Some of these results are doubtful; see the notes after them.", "structure": {"cell": {"a": 8.137, "b": 7.531, "c": 6.805}, "sites": [["Ag", "2a", 0, 0.1641, 0], ["Ag", "4b", 0.203, 0.2804, 0.3669], ["Sb", "2a", 0, 0.8039, 0.3981], ["Se", "2a", 0, 0.0964, 0.5783], ["Se", "2a", 0, 0.8192, 0.0285], ["Se", "4b", 0.2454, 0.6238, 0.5025]], "relaxed_in": "r²SCAN+rVV10", "starting_structure": "a guess, made by putting other elements into another crystal's structure, and relaxing or resizing it with learned potentials"}, "values": {"host_band_gap_eV": 0.88, "stable_charges": [0, -1], "transition_levels": [{"charges": "0/-1", "above_valence_band_eV": 0.32, "below_conduction_band_eV": 0.56}]}, "ground_state": {"method": "r²SCAN+rVV10", "program": "our DFT code", "energy_above_hull_meV_per_atom": 46, "magnetic_order": "none"}, "notes_on_the_results": {"notes": ["Charges from +1 to −1 were calculated, in a supercell of 48 atoms whose images lie 10.2 Å apart. There, at one mean-value k-point, away from Γ, VASP relaxed 17 defect structures with PBEsol, and then, with r²SCAN+rVV10, the best at each charge that the defect held. A relaxation stops, often at its first step in the second functional, once it is predicted to gain under 4 meV more in the first or 8 meV in the second, and that gain is counted. One that runs out of steps may have up to 50 meV left. The size correction (after Kumagai and Oba) uses a static permittivity of 11.6 to 12.3 by axis, from our DFT code's perturbation theory with r²SCAN. That functional gives this crystal a direct gap of only 0.37 eV, so the permittivity is a rough one, from a coarse k-mesh that avoids the points of high symmetry.", "VASP then ran HSE06 on three of the defect's structures and on the perfect cell, with the atoms held. Those are the states that were stable in r²SCAN or might become so, with any other spin that lay lowest in PBEsol but that neither of the two could hold, and the hybrid hasn't tested any other charge. The valence-band top is the perfect cell's highest level, moved by r²SCAN's step from its k-point to the true top, and the gap of 0.9 eV is HSE06's by our DFT code. These values leave out spin–orbit coupling, which hardly changes the ground state's gap.", "As the Fermi level rises through the gap, the defect's charge goes from 0 to −1. (0/−1) lies 0.32 eV above the valence-band top and 0.56 eV below the conduction-band bottom. No positive state was found to be stable in the gap.", "Counting from the valence-band top, the study from r²SCAN+rVV10's energies, in the same gap, has (+1/0) at 0.06 eV; (0/−1) at 0.58 eV.", "At a charge of 0, with one unpaired electron and 65% of the atoms' spin on one Cr, it has 4 Se at 2.31 Å, where Sb had 4 Se at 2.52 Å. At a charge of −1, with two unpaired electrons and 81% of the atoms' spin on one Cr, it has 4 Se at 2.34 Å, where Sb had 4 Se at 2.52 Å.", "The remaining notes are on the crystal's structure and ground state.", "The crystal's relaxation moved far from the starting structure.", "The ground state's band edges weren't searched for again with spin–orbit coupling, so its gap with that may be too wide."]}, "run_times": {"this_property": ["Our DFT code, r²SCAN single point, 2 runs (16 atoms): 21 s (24 k-points) and 41 s (96 k-points) on 4 vCPUs (AMD EPYC).", "Our DFT code, r²SCAN single point with band energies (16 atoms, 54 k-points, bands at 63 k-points): 28 s on 16 vCPUs (AMD EPYC).", "Our DFT code, r²SCAN single point with band energies, 2 runs (16 atoms, 54 k-points): 34 s (bands at 9 k-points) and 35 s (bands at 7 k-points) on 4 vCPUs (AMD EPYC).", "Our DFT code, HSE06 single point with band energies (16 atoms, 36 k-points, bands at 2 k-points): 5.0 min on 16 vCPUs (AMD EPYC).", "Our DFT code, HSE06 single point (16 atoms, 36 k-points): 5.2 min on 16 vCPUs (AMD EPYC).", "Our DFT code, r²SCAN single point with band energies (16 atoms, 54 k-points, bands at 4 k-points): 24 s on 4 vCPUs (AMD EPYC).", "Our DFT code, r²SCAN DFPT permittivity and Born charges with their ground state (16 atoms, 24 k-points): 6.6 min on 16 vCPUs (AMD EPYC).", "Our DFT code, r²SCAN DFPT Γ-point phonons with their ground state (16 atoms, 24 k-points): 52 min on 16 vCPUs (AMD EPYC).", "pydefect, finite-size charge corrections, 17 runs: 2 to 4 s each on 4 vCPUs, summing to 44 s.", "Its runs, timed or not, include those on the perfect crystal, and the semilocal search for the defect's structures."]}}